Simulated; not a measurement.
{"formula": "Y2Cu2Al3", "space_group": "C2/m", "property": "Bader charges", "method": {"name": "r²SCAN, with Bader's analysis of the density", "program": "our DFT code", "known_error": "In our tests on over 100 crystals, our DFT code's and VASP's mean charges of an element differed by 0.01 e in the median, and by about 0.3 e at most, in perchlorates, where our DFT code's match a calculation with all the electrons."}, "notes": ["Sites are numbered by element in the order of the structure's list, and are given only where an element's atoms differ by 0.05 e or more.", "A Bader charge is not an oxidation state: in a salt it's usually smaller, and in an alloy it also counts how the atoms share the space.", "Our own script averages the atoms' charges, and gives any maximum of the density on a bond between two like atoms of a non-metal or metalloid to those atoms.", "Electrons between the atoms, as in an electride, count as an atom's unless the density has a maximum there."], "structure": {"cell": {"a": 10.364, "b": 4.105, "c": 6.873, "beta": 117.02}, "sites": [["Y", "4i", 0.3574, 0, 0.219], ["Cu", "4i", 0.3593, 0, 0.7797], ["Al", "2a", 0, 0, 0], ["Al", "4i", 0.1286, 0, 0.437]], "relaxed_in": "r²SCAN", "starting_structure": "a calculated one from the Alexandria database"}, "values": {"mean_charges_e": {"Y": 1.54, "Cu": -2.0, "Al": 0.31}, "charges_of_unlike_sites_e": {"Al1": 0.22, "Al2": 0.36}, "mean_basin_volumes_Å3": {"Y": 16.5, "Cu": 23.7, "Al": 16.6}}, "ground_state": {"method": "r²SCAN", "program": "our DFT code", "energy_above_hull_meV_per_atom": 39, "magnetic_order": "none"}, "run_times": {"this_property": ["Our DFT code, r²SCAN single point with Bader charges (7 atoms, 672 k-points): 28 s on 4 vCPUs (AMD EPYC)."]}}